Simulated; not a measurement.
{"material": "amorphous Al₆₀Ba₄₀ oxide", "nominal_atomic_percent": {"Al": 26.09, "Ba": 17.39, "O": 56.52}, "how_its_cells_were_made": "The learned potential PET-MAD-S 1.6 cooled 6 melts of about 100 atoms (starting temperature 3400 to 4100 K) at 75 to 91 K/ps, with its pressure corrected to DFT's, to 45% of their starting temperature, and then to 300 K in a few ps. VASP, in r²SCAN+rVV10 without spin, then relaxed each glass's atoms and volume at 0 K. Springs kept the hot anions from pairing. So fast a quench leaves more disorder than a real glass has, and the composition may really crystallise or unmix.", "cells": 6, "density": {"method": "The volume that VASP's r²SCAN+rVV10 gave after the learned potential's quench.", "known_error": "It was 4% from the measured density (root mean square) in 45 oxide glasses and dense films.", "g_per_cm3": 4.17}, "thermal_conductivity": {"method": "Calculated by the harmonic theory of Allen and Feldman, in r²SCAN+rVV10 without spin, by our plane-wave PAW DFT code. That relaxed each cell's atoms again at its volume, to 0.003 eV/Å, and found its force constants by perturbation theory, at 500 eV and Γ. They were interpolated to 4×4×4 wavevectors, with the long-ranged forces of the Born charges. A mode's diffusivity sums its couplings to the others by the heat flux, and we gave that sum's delta function a Gaussian's standard deviation of 1.1 meV, which is four spacings of the lower half of the modes. The modes have Bose–Einstein statistics, and the structure is frozen at every temperature. Anharmonicity, the long free paths of sound waves, any electrons' heat and a film's interfaces are left out.", "known_error": "It usually reads low, and it failed its check on films. For about 55 bulk oxide glasses at room temperature, it gave a median 0.8 of the measured value, and 0.65 to 1.1 for eight in ten. About a quarter of those were measured as diffusivities, which we multiplied by our own heat capacities. For 19 oxide and nitride films the median was 0.8 too, but that range was 0.5 to 1.6, and it predicted the changes between one laboratory's films no better than assuming none. In–Zn and In–Ga–Zn oxides read 0.45 to 0.75, and no oxide of Hf or Zr could be checked. Other temperatures are nearly unchecked, and the cold values can be much lower still, as Si₃N₄'s was at 100 K.", "numerical_tests": "In tests on three to fourteen oxide cells each, other k-points, a higher cutoff or HSE06 moved the value at 300 K by under 2%. Twice the atoms moved Al₂O₃'s by 2%, and SiO₂'s by −1 ± 8%. VASP's force constants, with our own sum, agreed within 3% in two cells.", "cautions": ["Some of these results are doubtful; see the notes after them."], "at_300_k_w_per_m_k": 0.647, "its_standard_error_over_the_cells": 0.008, "by_cell_at_300_k_w_per_m_k": {"1": 0.664, "2": 0.643, "3": 0.647, "4": 0.676, "5": 0.619, "6": 0.635}, "thermal_diffusivity_at_300_k_mm2_per_s": 0.342, "by_temperature_w_per_m_k": {"100 K": 0.348, "150 K": 0.467, "200 K": 0.548, "250 K": 0.606, "300 K": 0.647, "400 K": 0.7, "500 K": 0.73, "600 K": 0.748}, "notes_on_the_results": {"cautions": ["In cells 2 and 4, some interpolated modes away from Γ are imaginary, and are left out."]}}, "minimum_thermal_conductivity": {"method": "Cahill and Pohl's formula, for comparison, with the speeds of sound from Voigt's averages of VASP's r²SCAN+rVV10 elastic constants. For those a learned potential proposed how the ions follow a strain.", "known_error": "For about 75 oxides and nitrides, the value at 300 K was a median 1.0 times the measured one, and 0.7 to 1.6 for eight in ten. Such cells' Young's moduli average about a fifth under the measured ones, so the speeds are probably a tenth low.", "longitudinal_and_transverse_speeds_km_per_s": [4.72, 2.41], "at_300_k_w_per_m_k": 0.77, "at_high_temperature_w_per_m_k": 0.84}, "thermodynamics": {"method": "Our harmonic sums over the same r²SCAN+rVV10 modes of our DFT code, at constant volume.", "known_error": "They weren't checked against measurements. They leave out anharmonicity, expansion, the glass transition and the configurational entropy.", "heat_capacity_j_per_g_k": {"100 K": 0.209, "150 K": 0.293, "200 K": 0.36, "250 K": 0.413, "300 K": 0.454, "400 K": 0.51, "500 K": 0.544, "600 K": 0.566}, "vibrational_entropy_at_300_k_j_per_k_and_mole_of_atoms": 21.2, "zero_point_energy_mev_per_atom": 72.9}, "vibrations": {"method": "Our sums over the same harmonic r²SCAN+rVV10 modes and Allen–Feldman diffusivities of our DFT code, with the cells pooled. A participation ratio is 1 where all atoms share a mode's energy equally.", "known_error": "They weren't checked against measurements. In four cells of various glasses, VASP's wavenumbers agreed within about 5 cm⁻¹ (root mean square). So small a cell describes the lowest band poorly, and overstates a localised mode's participation ratio.", "columns": ["per cent of the modes", "their mean diffusivity in mm²/s", "per cent of the conductivity at 300 K", "their mean participation ratio at Γ", "per cent of the infrared intensity at Γ, by the Born charges of every cell"], "by_wavenumber_per_cm": {"0 to 100": [14.6, 0.45, 26.3, 0.16, 2.3], "100 to 200": [16.4, 0.358, 22.6, 0.37, 8.1], "200 to 300": [14.2, 0.378, 19.1, 0.42, 6.3], "300 to 400": [13.2, 0.389, 16.5, 0.42, 9.5], "400 to 500": [8.4, 0.277, 6.6, 0.39, 6.8], "500 to 600": [6.7, 0.166, 2.6, 0.25, 6.4], "600 to 700": [7.8, 0.172, 2.6, 0.24, 15.3], "700 to 800": [8.7, 0.157, 2.1, 0.17, 24.3], "800 to 900": [7.4, 0.167, 1.5, 0.13, 16.0], "900 to 1000": [2.4, 0.106, 0.2, 0.06, 4.9], "1000 to 1100": [0.1, 0.002, 0.0, 0.02, 0.1]}}, "dielectric_response": {"method": "Perturbation theory in r²SCAN+rVV10 by our DFT code, on a shifted 2×2×2 mesh, with the ions' part from the harmonic modes at Γ. One soft mode can dominate that part in a cell, so these are medians over every cell.", "known_error": "These weren't themselves checked against measurements. In 356 oxide cells both constants were a median 2% above those of a method in VASP, whose static constant erred by about 25% against measured oxides. That one was 1.6 to 1.8 times too high for five of nine films with much La or Zr, and only 0.4 to 0.6 of the four highest measured constants, those of Nb₂O₅, SrTa₂O₆, LaLuO₃ and a bismuth borate.", "electronic_dielectric_constant": 2.98, "static_dielectric_constant": 12.6, "mean_born_charges_e": {"Al": 2.49, "Ba": 2.61, "O": -1.95}}, "run_times": ["r²SCAN+rVV10 relaxation, perturbation theory with a field and Allen–Feldman sums in our DFT code, 6 runs (99 to 101 atoms): 458 to 563 s each on 16 vCPUs (AMD EPYC)."]}